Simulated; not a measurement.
{"formula": "Zr3AsP2", "space_group": "P6_3/mmc", "property": "electric field gradients and quadrupole couplings", "method": {"name": "r²SCAN", "program": "dft", "known_error": "In our tests on 74 crystals, 83 quadrupole couplings of various elements lay typically 10% from the measured ones, and within 25% four times in five, though small ones can be far off."}, "notes": ["The gradients are for atoms at rest. Vzz is the tensor's principal value of largest size. A coupling is the size of eQVzz/h, for the isotope's tabulated quadrupole moment Q (Stone, IAEA, INDC(NDS)-0833, 2021). A site's number counts its element's sites in the structure's order."], "caution": "Some of these results are doubtful; see the notes after them.", "values": {"sites": {"Zr1": {"Vzz_1e21_V_per_m2": -0.19, "asymmetry": 0.0, "isotope": "91Zr", "quadrupole_coupling_size_MHz": 0.796, "highest_NQR_line_MHz": 0.239}, "Zr2": {"Vzz_1e21_V_per_m2": -2.63, "asymmetry": 0.0, "isotope": "91Zr", "quadrupole_coupling_size_MHz": 11.2, "highest_NQR_line_MHz": 3.36}, "As": {"Vzz_1e21_V_per_m2": -0.83, "asymmetry": 0.0, "Vzz_axis": "along c", "isotope": "75As", "quadrupole_coupling_size_MHz": 6.24, "highest_NQR_line_MHz": 3.12}, "P": {"Vzz_1e21_V_per_m2": 0.5, "asymmetry": 0.0}}}, "structure": {"cell": {"a": 3.77, "c": 18.692}, "sites": [["Zr", "2a", 0, 0, 0], ["Zr", "4f", "1/3", "2/3", 0.1574], ["As", "2b", 0, 0, 0.25], ["P", "4f", "1/3", "2/3", 0.5807]], "relaxed_in": "r²SCAN", "starting_structure": "a calculated one from the Alexandria database"}, "ground_state": {"method": "r²SCAN", "program": "dft", "energy_above_hull_meV_per_atom": 38, "magnetic_order": "none"}, "notes_on_the_results": {"notes": ["By Löwdin's projections, As's p orbital along the axis of Vzz holds 1.32 electrons, and the two across it 1.29 each on average. These counts move charge from anions to cations, so they compare only between sites with like neighbours, and to about 0.03 electron. In our tests an imbalance of under 0.2 electron followed the gradient poorly.", "At Zr1, Zr2 and P, a coarser mesh of k-points may change the gradient by up to a quarter, or by 0.04 × 10²¹ V/m² where it is small."]}, "run_times": {"this_property": ["r²SCAN single point with electric field gradients (12 atoms, 1,156 k-points): 11 s on 16 vCPUs (AMD EPYC).", "r²SCAN single point with electric field gradients (12 atoms, 507 k-points): 14 s on 4 vCPUs (AMD EPYC).", "r²SCAN single point (12 atoms, 507 k-points): 20 s on 4 vCPUs (AMD EPYC).", "Together these used 5.2 vCPU-minutes."]}}